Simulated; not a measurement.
{"title": "Co-reactant's ligand exchange, on hydroxylated β-Ga₂O₃(010), with 5.8 terminal OH and 5.8 bridging OH per nm²: first SnMe₄ binds at O–H and loses Me as CH₄; and in this step H₂O replaces the grafted group's Me with OH, releasing CH₄", "sort": "co-reactant's ligand exchange", "process": "Steps of this sort occur in a co-reactant's half-cycle of atomic layer deposition. These molecules and this surface are one of many combinations that were calculated for comparison, and need not be a working process.", "equation": "O–SnMe₃* + H₂O → O–SnMe₂(OH)* + CH₄", "notation": "A star marks what is bound to the surface. The atoms before a grafted atom count the surface's hydrogens that its ligands have taken, and it may be bonded to more. Me is methyl.", "surface": "hydroxylated β-Ga₂O₃(010), with 5.8 terminal OH and 5.8 bridging OH per nm², carrying the product of O–H* + SnMe₄ → O–SnMe₃* + CH₄. Its Sn atom is bonded to one O of the face's own", "molecules": ["SnMe₄, tetramethyltin", "H₂O, water", "CH₄, methane"], "series": [{"series": "on several surfaces: first SnMe₄ binds at X–H and loses Me as CH₄; and in this step H₂O replaces the grafted group's Me with OH, releasing CH₄", "what_changes": "the surface", "here": "hydroxylated β-Ga₂O₃(010), with 5.8 terminal OH and 5.8 bridging OH per nm²"}, {"series": "on hydroxylated β-Ga₂O₃(010), with 5.8 terminal OH and 5.8 bridging OH per nm²: first SnL₄ binds at O–H and loses L as HL; and in this step H₂O replaces the grafted group's L with OH, releasing HL", "what_changes": "the ligand L", "here": "Me"}], "method": {"slab": "The slab was cut from the bulk crystal, with 6 planes, of which the lowest 2 are held. Water was split on it, at places that were sought with the learned potential PET-MAD and ranked in r²SCAN+rVV10. Its back has the same ending, which is held too. The cell has r²SCAN+rVV10's own lattice constants. For this record DFT relaxed all but the 64 held atoms of the slab's 180 (Ga₄₈SnC₃H₄₀O₈₈), in a periodic cell of 11.59 by 12.21 Å at 104° (1.37 nm²) that is 30 Å high.", "dft": "Plane-wave PAW DFT in our DFT code, with a cutoff of 540 eV (around which the plane waves fade out), the Γ point alone, Gaussian smearing of 0.01 eV and a dipole correction. Each gas is one molecule in a box, at the same cutoff. Structures were converged on r²SCAN+rVV10's own forces, to 0.03 eV/Å unless a doubt says otherwise, by our optimiser, in which a learned potential only chooses the next point. Each energy is then a single point with a search for lower electronic states, magnetic ones included. The values in HSE06-D3(BJ), rev-vdW-DF2, RPBE and ωB97M-V are such single points on r²SCAN+rVV10's structures, and not those methods' own minima or saddles. RPBE has no dispersion term, so can put a state that dispersion binds, as it does a large adsorbed molecule, far too high.", "search": "Paths were searched with the potential PET-MAD (PET-MAD-S 1.6, learned from r²SCAN without spin), with D3(BJ) added. From 9 choices of reacting atoms it relaxed 224 poses with the bonds half made, tried to climb from 32 of them to saddles, and drove the bonds from 20 other starts, and found 45 paths, repeats included. The choices were of these sorts: at the grafted Sn, with the molecule's hydrogen going straight to the Me; at the grafted Sn, with the molecule's proton passed on by an OH bonded to one Ga; at the grafted Sn, with the molecule's proton passed on by an OH bonded to two Ga. A second learned potential made 192 further searches for saddles and relaxed 200 poses of the adsorbed gas. The path that is given began as the second potential's proposal. 6 of the lowest paths were then tried in DFT. The record gives one that runs downhill from the gas if there is one, and otherwise the lowest, preferring those without side reactions. Each saddle has a negative curvature in DFT, and was followed down on both sides. A lower path, or another reaction altogether, may exist. Any barrier between the gas and the path's start wasn't searched for in DFT.", "zero_point_terms": "They are harmonic, from the vibrations of 17 atoms at and around the reacting bonds, with all the others held. Each is for r²SCAN+rVV10's own states, and needn't suit a method whose value is between others.", "warnings": "The optimiser's points go through the program's interface for dynamics, which can warn of a trajectory's energy whenever the search jumps to an unrelated structure. A real change of electronic state at a given structure shows against its single point, and is then listed as a doubt."}, "known_errors": ["This sort of step missed our check against measurements. Against 4 measured apparent activation energies, of silanes with silica's OH and of water with Al–CH₃, with zero-point terms added, r²SCAN+rVV10 was off by 0.27 eV on average (31% of their mean size), and too low in 2. On the same structures the error was 0.26 eV (30%) in HSE06-D3(BJ), 0.28 eV (33%) in rev-vdW-DF2, 0.48 eV (56%) in RPBE. Of 5 differences over 0.3 eV between those cases, r²SCAN+rVV10 had the right sign in 3, and was off by 0.45 eV (55%) on average. One reference was measured in supercritical CO₂, and one is our slope through two measured rates. No barrier of a metal precursor, or on a nitride, was checked. As a rough test of energies, one molecule's ligand exchanges in r²SCAN+rVV10 released this share of a whole cycle's measured heat, which includes the film's condensation: 72% for Al₂O₃.", "In 97 random steps of this kind, searched with one potential, a second search with twice the tries found a path more than 0.1 eV lower, or one with no barrier, in 16, where barriers averaged 0.9 eV. Three slower ones hadn't ended, and neither search can find a mechanism that wasn't among its routes.", "On our structures, mostly of non-metals, VASP's single points repeated 133 of r²SCAN+rVV10's barriers to 0.008 eV on average (1% of their mean size), and 159 reaction energies to 0.012 eV (1%). A finer k-mesh moved such values by under 0.01 eV on average (under 1%), and by 0.17 eV at most.", "Energies are electronic ones, extrapolated to no smearing, with no zero-point, thermal or entropy terms and no spin–orbit coupling. They hold for this slab and coverage, and the slab's size wasn't varied for this case."], "reacting_bonds": {"site_and_mechanism": "at the grafted Sn, with the molecule's hydrogen going straight to the Me", "bonds_to_form": ["H182–C177", "Sn168–O181"], "bonds_to_break": ["O181–H182", "Sn168–C177"]}, "outcome": "One saddle was found on the path.", "values": [{"quantity": "barrier", "definition": "The energy of the saddle less that of the adsorbed complex. The path itself starts 0.24 eV above the latter, and no barrier between those two was calculated.", "eV": {"r²SCAN+rVV10": 1.37, "HSE06-D3(BJ)": 1.48, "rev-vdW-DF2": 1.36, "RPBE": 1.34, "ωB97M-V": 1.53}, "agreement": "The slab's 4 methods with dispersion span 0.17 eV, or 12% of r²SCAN+rVV10's value.", "zero_point_term_to_add_eV": {"r²SCAN+rVV10": -0.14}}, {"quantity": "saddle's energy from the gas", "definition": "The energy of the saddle less that of the reactants apart. It's negative where the saddle lies below the gas's level.", "eV": {"r²SCAN+rVV10": 0.35, "HSE06-D3(BJ)": 0.63, "rev-vdW-DF2": 0.53, "RPBE": 1.19, "ωB97M-V": 0.62}, "agreement": "The slab's 4 methods with dispersion agree on the sign, and span 0.28 eV, or 80% of r²SCAN+rVV10's value. RPBE, without dispersion, has the same sign as r²SCAN+rVV10.", "zero_point_term_to_add_eV": {"r²SCAN+rVV10": 0.0}}, {"quantity": "reverse barrier", "definition": "The energy of the saddle less that of the path's end.", "eV": {"r²SCAN+rVV10": 1.63, "HSE06-D3(BJ)": 1.67, "rev-vdW-DF2": 1.59, "RPBE": 1.79, "ωB97M-V": 1.78}, "agreement": "The slab's 4 methods with dispersion span 0.19 eV, or 12% of r²SCAN+rVV10's value.", "zero_point_term_to_add_eV": {"r²SCAN+rVV10": -0.1}}, {"quantity": "adsorption energy", "definition": "The energy of the adsorbed complex less that of the reactants apart. It's negative where the gas binds, before it reacts. Only places near the reacting sites were searched.", "eV": {"r²SCAN+rVV10": -1.02, "HSE06-D3(BJ)": -0.85, "rev-vdW-DF2": -0.83, "RPBE": -0.16, "ωB97M-V": -0.92}, "agreement": "The slab's 4 methods with dispersion agree on the sign, and span 0.19 eV, or 19% of r²SCAN+rVV10's value. RPBE, without dispersion, has the same sign as r²SCAN+rVV10.", "zero_point_term_to_add_eV": {"r²SCAN+rVV10": 0.14}}, {"quantity": "reaction energy", "definition": "The energy of the products apart less that of the reactants apart. It's negative where the step releases energy. The surface after was relaxed from this path's end, and may not be in its lowest form.", "eV": {"r²SCAN+rVV10": -1.09, "HSE06-D3(BJ)": -0.87, "rev-vdW-DF2": -0.92, "RPBE": -0.72, "ωB97M-V": -0.98}, "agreement": "The slab's 4 methods with dispersion agree on the sign, and span 0.22 eV, or 20% of r²SCAN+rVV10's value. RPBE, without dispersion, has the same sign as r²SCAN+rVV10.", "zero_point_term_to_add_eV": {"r²SCAN+rVV10": 0.07}}, {"quantity": "reaction energy to the lowest product found", "definition": "The same equation's energy, to the lowest product of a separate search over sites and conformers, which a learned potential proposed and DFT relaxed. No path to that product was calculated. This case's series take this value. Its route or site, before it relaxed: with the Sn set on three O of the face's, in a search over the places beside its anchor. In it Sn168 is bonded to O154, O181, C169 and C173; O181 is bonded to H183, Sn168 and Ga125. It's the lower of the two in r²SCAN+rVV10, but in RPBE the product of the plain reaction energy lies lower.", "eV": {"r²SCAN+rVV10": -1.15, "HSE06-D3(BJ)": -0.92, "rev-vdW-DF2": -0.96, "RPBE": -0.55, "ωB97M-V": -0.99}, "agreement": "The slab's 4 methods with dispersion agree on the sign, and span 0.23 eV, or 20% of r²SCAN+rVV10's value. RPBE, without dispersion, has the same sign as r²SCAN+rVV10."}, {"quantity": "reaction energy before anything leaves", "definition": "The energy of the path's end less that of the reactants apart.", "eV": {"r²SCAN+rVV10": -1.27, "HSE06-D3(BJ)": -1.04, "rev-vdW-DF2": -1.06, "RPBE": -0.6, "ωB97M-V": -1.16}, "agreement": "The slab's 4 methods with dispersion agree on the sign, and span 0.23 eV, or 18% of r²SCAN+rVV10's value. RPBE, without dispersion, has the same sign as r²SCAN+rVV10.", "zero_point_term_to_add_eV": {"r²SCAN+rVV10": 0.1}}, {"quantity": "desorption energy of what leaves", "definition": "The energy of the products apart less that of the path's end. It includes the surface's relaxation afterwards, and no barrier to it was searched for.", "eV": {"r²SCAN+rVV10": 0.18, "HSE06-D3(BJ)": 0.18, "rev-vdW-DF2": 0.14, "RPBE": -0.12, "ωB97M-V": 0.18}, "agreement": "The slab's 4 methods with dispersion agree on the sign, and span 0.04 eV, or 22% of r²SCAN+rVV10's value. RPBE, without dispersion, has the opposite sign to r²SCAN+rVV10.", "zero_point_term_to_add_eV": {"r²SCAN+rVV10": -0.04}}], "rate_constants": {"about": "log₁₀ of rates in s⁻¹ over one saddle at one site, by harmonic transition-state theory. Each takes its method's energies, and r²SCAN+rVV10's quantum vibrations of the atoms that the zero-point terms cover, with those under 50 cm⁻¹ raised to that. The spread is that of the methods with dispersion. It isn't the whole error, since tunnelling, other paths, anharmonic motion and the other atoms' entropy are left out. None is given where a barrier is too low for the theory, or from a molecule that the method binds by under 3kT. They haven't been checked against measurements, and aren't rates of growth or etching.", "tables": [{"of": "From the gas over the saddle. It's for a free site and an ideal gas at 1 Torr, and holds while adsorbed molecules mostly desorb again. None is given where they would mostly fill the site.", "rates": [{"celsius": 100, "log10_per_second": {"r²SCAN+rVV10": null, "HSE06-D3(BJ)": -7.3, "rev-vdW-DF2": -5.9, "RPBE": -14.8, "ωB97M-V": -7.1}}, {"celsius": 200, "log10_per_second": {"r²SCAN+rVV10": -2.7, "HSE06-D3(BJ)": -5.6, "rev-vdW-DF2": -4.5, "RPBE": -11.5, "ωB97M-V": -5.5}, "spread_in_decades": 2.9}, {"celsius": 300, "log10_per_second": {"r²SCAN+rVV10": -2.1, "HSE06-D3(BJ)": -4.5, "rev-vdW-DF2": -3.6, "RPBE": -9.4, "ωB97M-V": -4.4}, "spread_in_decades": 2.4}, {"celsius": 400, "log10_per_second": {"r²SCAN+rVV10": -1.6, "HSE06-D3(BJ)": -3.7, "rev-vdW-DF2": -2.9, "RPBE": -7.9, "ωB97M-V": -3.6}, "spread_in_decades": 2.1}]}, {"of": "From the adsorbed complex over the saddle. The molecule can desorb instead, so this doesn't rank gases by how readily they react.", "rates": [{"celsius": 100, "log10_per_second": {"r²SCAN+rVV10": -4.5, "HSE06-D3(BJ)": -6.0, "rev-vdW-DF2": -4.4, "RPBE": null, "ωB97M-V": -6.7}, "spread_in_decades": 2.3}, {"celsius": 200, "log10_per_second": {"r²SCAN+rVV10": -1.0, "HSE06-D3(BJ)": -2.2, "rev-vdW-DF2": -0.9, "RPBE": null, "ωB97M-V": -2.7}, "spread_in_decades": 1.8}, {"celsius": 300, "log10_per_second": {"r²SCAN+rVV10": 1.3, "HSE06-D3(BJ)": 0.4, "rev-vdW-DF2": 1.4, "RPBE": null, "ωB97M-V": -0.1}, "spread_in_decades": 1.5}, {"celsius": 400, "log10_per_second": {"r²SCAN+rVV10": 2.9, "HSE06-D3(BJ)": 2.1, "rev-vdW-DF2": 3.0, "RPBE": null, "ωB97M-V": 1.7}, "spread_in_decades": 1.3}]}, {"of": "Backwards from the path's end over the saddle. The molecule can desorb instead, so this doesn't rank gases by how readily they react.", "rates": [{"celsius": 100, "log10_per_second": {"r²SCAN+rVV10": -9.7, "HSE06-D3(BJ)": -10.3, "rev-vdW-DF2": -9.2, "RPBE": null, "ωB97M-V": -11.8}, "spread_in_decades": 2.6}, {"celsius": 200, "log10_per_second": {"r²SCAN+rVV10": -5.4, "HSE06-D3(BJ)": -5.9, "rev-vdW-DF2": null, "RPBE": null, "ωB97M-V": -7.0}}]}]}, "states": {"about": "All of these are r²SCAN+rVV10's, unless a key names another method. An atom's number is its place in the cell, and a bonded neighbour is any atom within about 1.3 times the sum of the covalent radii, which at a saddle can be a mere contact. Energies count from the surface before the step, with any arriving gas far away. An imaginary wavenumber is from DFT's curvature along a direction that the optimiser's model gave, so its size is a lower limit. Stiff vibrations are the harmonic ones above 1300 cm⁻¹, of the atoms around the reacting bonds alone. A slab's gap and edges are those of the whole thin slab at its k-points, surface states and underside included, so they aren't the material's own. Where a molecule has no bound empty level, its LUMO is a state of its box. The dipole is the whole cell's, and is positive where its positive end is on top.", "in_order": [{"state": "the surface before the step", "is": "a minimum", "lengths_Å": {"Sn168–C177": 2.15}, "bonded_neighbours_Å": {"Sn168": "O154 2.02, C173 2.14, C169 2.14, C177 2.15", "C177": "H180 1.09, H178 1.09, H179 1.09, Sn168 2.15"}, "bader_charges_e": {"Sn168": 1.78, "C177": -0.42}, "gap_eV": {"r²SCAN+rVV10": 3.41, "HSE06-D3(BJ)": 4.4}, "band_edges_from_the_vacuum_eV": {"r²SCAN+rVV10": {"highest_filled": -6.58, "lowest_empty": -3.16}, "HSE06-D3(BJ)": {"highest_filled": -7.2, "lowest_empty": -2.8}}, "dipole_e_Å": 0.19}, {"state": "the arriving gas", "is": "a molecule of H₂O", "lengths_Å": {"O181–H182": 0.96}, "stiff_vibrations_per_cm": [1642, 3811, 3913], "bonded_neighbours_Å": {"O181": "H182 0.96, H183 0.96", "H182": "O181 0.96"}, "bader_charges_e": {"O181": -1.13, "H182": 0.57}, "homo_lumo_gap_eV": {"r²SCAN+rVV10": 7.22, "HSE06-D3(BJ)": 7.97}}, {"state": "the adsorbed complex", "is": "a minimum off the path, the lowest that was found with the gas whole, which may lie at another site", "energy_eV": -1.02, "lengths_Å": {"O181–H182": 0.98, "O181–Ga126": 2.09, "H182–Ga126": 2.46}, "bonded_neighbours_Å": {"Ga126": "O154 1.88, O131 1.91, O106 1.94, O138 2.00, O181 2.09, O114 2.14", "O181": "H182 0.98, H183 0.98, Ga126 2.09", "H182": "O181 0.98"}, "bader_charges_e": {"Ga126": 2.04, "O181": -1.22, "H182": 0.63, "sum over the atoms from the gas": 0.04}, "gap_eV": {"r²SCAN+rVV10": 3.35, "HSE06-D3(BJ)": 4.33}, "dipole_e_Å": 0.18, "other_bonds_since_the_reactants": "Ga126–O181 formed"}, {"state": "the path's start", "is": "a minimum", "energy_eV": -0.78, "lengths_Å": {"H182–C177": 2.45, "Sn168–O181": 3.65, "O181–H182": 0.96, "Sn168–C177": 2.16}, "other_bonds_since_the_reactants": "Ga126–O181 formed"}, {"state": "the saddle", "is": "a saddle", "energy_eV": 0.35, "lengths_Å": {"H182–C177": 1.29, "Sn168–O181": 2.95, "O181–H182": 1.39, "Sn168–C177": 2.37}, "angles_deg": {"O181–H182–C177": 169, "Sn168–C177–H182": 67, "H182–O181–Sn168": 45, "C177–Sn168–O181": 59}, "imaginary_wavenumber_per_cm": 842, "bonded_neighbours_Å": {"Sn168": "O154 1.95, C173 2.13, C169 2.13, C177 2.37", "C177": "H179 1.09, H180 1.09, H178 1.10, H182 1.29, Sn168 2.37", "O181": "H183 0.96, Ga126 1.97", "H182": "C177 1.29"}, "bader_charges_e": {"Sn168": 1.87, "C177": -0.47, "O181": -1.25, "H182": 0.39}, "gap_eV": {"r²SCAN+rVV10": 3.49, "HSE06-D3(BJ)": 4.71}, "dipole_e_Å": 0.68, "other_bonds_since_the_reactants": "Ga126–O181 formed"}, {"state": "the path's end", "is": "a minimum", "energy_eV": -1.27, "lengths_Å": {"H182–C177": 1.09, "Sn168–O181": 2.06, "O181–H182": 2.71, "Sn168–C177": 4.17}, "bonded_neighbours_Å": {"Sn168": "O154 1.98, O181 2.06, C169 2.12, C173 2.13", "C177": "H178 1.09, H179 1.09, H182 1.09, H180 1.09", "O181": "H183 0.97, Sn168 2.06, Ga126 2.12", "H182": "C177 1.09"}, "bader_charges_e": {"Sn168": 1.93, "C177": 0.0, "O181": -1.26, "H182": 0.01}, "gap_eV": {"r²SCAN+rVV10": 3.49, "HSE06-D3(BJ)": 4.71}, "dipole_e_Å": 0.45, "other_bonds_since_the_reactants": "Ga126–O181 formed"}, {"state": "the surface after the step", "is": "a minimum", "lengths_Å": {"Sn168–O181": 2.06}, "bonded_neighbours_Å": {"Sn168": "O154 1.97, O181 2.06, C169 2.12, C173 2.13", "O181": "H183 0.97, Sn168 2.06, Ga126 2.12"}, "bader_charges_e": {"Sn168": 1.93, "O181": -1.26}, "gap_eV": {"r²SCAN+rVV10": 3.49, "HSE06-D3(BJ)": 4.71}, "band_edges_from_the_vacuum_eV": {"r²SCAN+rVV10": {"highest_filled": -6.28, "lowest_empty": -2.79}, "HSE06-D3(BJ)": {"highest_filled": -7.13, "lowest_empty": -2.42}}, "dipole_e_Å": 0.46, "other_bonds_since_the_reactants": "Ga126–O181 formed"}, {"state": "the leaving gas", "is": "a molecule of CH₄", "lengths_Å": {"H182–C177": 1.09}, "bonded_neighbours_Å": {"C177": "H182 1.09, H179 1.09, H178 1.09, H180 1.09", "H182": "C177 1.09"}, "bader_charges_e": {"C177": 0.02, "H182": -0.01}, "homo_lumo_gap_eV": {"r²SCAN+rVV10": 9.74, "HSE06-D3(BJ)": 10.18}}]}, "structures": {"about": "Positions in Å of the reacting groups and the atoms that hold them, with the vacuum along +z. The slab is periodic in its plane, so two bonded atoms may be printed a cell apart. The minima and saddles are r²SCAN+rVV10's.", "the path's start": "Ga126 8.97 3.98 15.63; O154 10.42 4.03 16.84; Sn168 10.55 3.65 18.80; C169 12.48 2.75 19.00; C173 10.40 5.57 19.74; C177 8.87 2.40 19.31; H178 8.10 2.96 19.85; H179 8.43 1.94 18.42; H180 9.21 1.59 19.96; O181 7.37 4.08 17.06; H182 7.56 4.01 18.00; H183 6.96 4.95 16.87", "the saddle": "Ga126 8.85 3.99 15.65; O154 10.36 3.97 16.88; Sn168 9.95 3.76 18.77; C169 11.39 2.40 19.55; C173 9.36 5.60 19.65; C177 8.08 2.35 19.16; H178 7.02 2.12 18.97; H179 8.61 1.43 18.93; H180 8.13 2.60 20.22; O181 7.52 3.94 17.10; H182 7.88 3.21 18.22; H183 7.08 4.80 17.19", "the path's end": "Ga126 8.90 3.99 15.59; O154 10.28 4.03 16.95; Sn168 9.12 3.98 18.55; C169 9.06 2.07 19.48; C173 9.10 5.82 19.61; C177 5.53 2.27 19.80; H178 4.44 2.17 19.81; H179 5.97 1.29 19.98; H180 5.84 2.96 20.57; O181 7.54 4.01 17.22; H182 5.84 2.64 18.82; H183 7.08 4.87 17.13"}, "run_times": ["search for the lowest product with the learned potential PET-MAD and D3(BJ), 2 runs (183 to 185 atoms): 553 to 843 s each on 16 vCPUs (AMD EPYC).", "first guesses at the step's saddles with the learned potential PET-MAD and D3(BJ), 2 runs (183 to 185 atoms): 597 to 877 s each on 16 vCPUs (AMD EPYC).", "relaxations with a learned potential, and not DFT, 3 runs (178 to 183 atoms): 42 to 69 s each on one shared H100.", "checks of the proposed structures with the learned potential PET-MAD and D3(BJ), 3 runs (183 to 185 atoms): 59 to 249 s each on 8 vCPUs (AMD EPYC, Intel Xeon).", "r²SCAN+rVV10 relaxation in our DFT code, with the learned potential PET-MAD choosing the steps, 17 runs (168 to 183 atoms): 39 to 240 s each on 16 vCPUs (AMD EPYC, Intel Xeon).", "r²SCAN+rVV10 single point in our DFT code, with a search for lower electronic states, 20 runs (168 to 183 atoms): 55 to 425 s each on 16 vCPUs (AMD EPYC, AMD EPYC 9755, Intel Xeon).", "r²SCAN+rVV10 relaxation of a molecule in our DFT code, with the learned potential PET-MAD choosing the steps, 4 runs (3 to 17 atoms): 12 to 43 s each on 8 vCPUs (AMD EPYC, Intel Xeon).", "r²SCAN+rVV10 single point of a molecule in our DFT code, with a search for lower electronic states, 4 runs (3 to 17 atoms): 15 to 26 s each on 8 vCPUs (AMD EPYC, AMD EPYC 9755).", "relaxations with the learned potential PET-MAD and D3(BJ), 2 runs (178 to 180 atoms): 158 to 172 s each on 16 vCPUs (AMD EPYC, Intel Xeon).", "search for the step's paths with the learned potential PET-MAD and D3(BJ) (183 atoms): 5,033 s on 16 vCPUs (Intel Xeon).", "searches for saddles and their ends with a learned potential, and not DFT, 3 runs (183 atoms): 57 to 521 s each on one shared H100.", "turning groups about their bonds, with no energies: 3 s on 4 vCPUs (AMD EPYC).", "r²SCAN+rVV10 search for saddles and their ends in our DFT code, with the learned potential PET-MAD choosing the steps (183 atoms): 1,748 s on 16 vCPUs (AMD EPYC).", "rev-vdW-DF2 single point in our DFT code, with a search for lower electronic states, 2 runs (178 to 180 atoms): 89 to 157 s each on 16 vCPUs (AMD EPYC, Intel Xeon).", "RPBE single point in our DFT code, with a search for lower electronic states, 2 runs (178 to 180 atoms): 47 to 94 s each on 16 vCPUs (AMD EPYC, Intel Xeon).", "HSE06-D3(BJ) single point in our DFT code, with a search for lower electronic states, 2 runs (178 to 180 atoms): 19 to 27 s each on one H100.", "ωB97M-V single point in our DFT code, with a search for lower electronic states, 2 runs (178 to 180 atoms): 40 to 47 s each on one H100.", "rev-vdW-DF2 single point of a molecule in our DFT code, with a search for lower electronic states, 2 runs (3 to 5 atoms): 11 to 15 s each on 8 vCPUs (AMD EPYC, AMD EPYC 9755).", "RPBE single point of a molecule in our DFT code, with a search for lower electronic states, 2 runs (3 to 5 atoms): 6 to 9 s each on 8 vCPUs (AMD EPYC, AMD EPYC 9755).", "HSE06-D3(BJ) single point of a molecule in our DFT code, with a search for lower electronic states, 2 runs (3 to 5 atoms): 12 to 14 s each on 8 vCPUs (AMD EPYC, AMD EPYC 9755).", "ωB97M-V single point of a molecule in our DFT code, with a search for lower electronic states, 2 runs (3 to 5 atoms): 34 to 53 s each on 8 vCPUs (AMD EPYC, AMD EPYC 9755).", "rev-vdW-DF2 single points on 4 structures in our DFT code, with a search for lower electronic states (183 atoms): 398 s on 16 vCPUs (AMD EPYC).", "RPBE single points on 4 structures in our DFT code, with a search for lower electronic states (183 atoms): 182 s on 16 vCPUs (AMD EPYC).", "HSE06-D3(BJ) single points on 4 structures in our DFT code, with a search for lower electronic states (183 atoms): 71 s on one H100.", "ωB97M-V single points on 4 structures in our DFT code, with a search for lower electronic states (183 atoms): 169 s on one H100.", "r²SCAN+rVV10 force constants by finite differences in our DFT code, 5 runs (178 to 183 atoms): 940 to 1,498 s each on 16 vCPUs (AMD EPYC).", "r²SCAN+rVV10 force constants by finite differences in our DFT code, 2 runs (3 to 5 atoms): 35 to 106 s each on 8 vCPUs (AMD EPYC, AMD EPYC 9755)."]}